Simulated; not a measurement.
{"formula": "TlZnAsSe3", "space_group": "P2_1/m", "property": "orbital make-up of the electronic states", "method": {"name": "r²SCAN+rVV10, with Löwdin's projections of the states", "program": "our DFT code", "known_error": "In our tests on 61 crystals, our DFT code and VASP agreed within 0.05 eV on a centre and 1 point on a share nine times in ten, but another choice of orbitals often changes a share by 10 to 60% of itself, and typically moves a centre by 0.1 eV, or by 0.3 for an early metal's d and 0.7 for a metal's p."}, "notes": ["Our DFT code projects the states on free atoms' orbitals, made orthogonal by Löwdin's method, and our own script averages over energy, so counts and shares are approximate.", "A shell's centre is the mean energy of the middle 80% of its filled states, over all its element's atoms, and its marks are the means around their 10% and 90% points. Its count includes its share of the bonds, so a formally empty shell has one too.", "In our tests against measurement (in arXiv:1505.05245 and arXiv:2007.11150), r²SCAN put the d states of Zn and Cd 1.6 to 3.2 eV too high.", "Energies are from the valence-band top, and states are counted down to −17 eV. A shell may have gaps between its marks, so its centre is a mean and needn't be a level. Weight in a distant band can pull a mark far out, and the centre too.", "The shares of the highest filled and the lowest empty state are means over any states that are degenerate with them. Those within 0.3 eV can differ, since a flatter band nearby can outweigh that state.", "The rest of the states lies in shells that aren't named, such as most elements' outer s, or in no orbital, as between the atoms. Most metals' empty p shells aren't projected on, so their neighbours' counts and shares take in part of that weight.", "These states are calculated without spin–orbit coupling, which would split Se 4p and Tl 6p.", "The remaining notes are on the crystal's structure and ground state.", "Without spin–orbit coupling, a narrow gap in r²SCAN+rVV10 of a compound of Sb, Te, Hg or Tl can be too wide as well as too narrow."], "values": {"filled_shells": {"Tl 6s": {"electrons_per_atom": 1.9, "centre_eV": -4.49, "lower_mark_eV": -6.1, "upper_mark_eV": -0.9}, "Tl 6p": {"electrons_per_atom": 1.0, "centre_eV": null, "lower_mark_eV": null, "upper_mark_eV": -1.0}, "Zn 3d": {"electrons_per_atom": 10.0, "centre_eV": -6.59, "lower_mark_eV": -6.8, "upper_mark_eV": -6.1}, "As 4s": {"electrons_per_atom": 1.9, "centre_eV": -9.97, "lower_mark_eV": -14.4, "upper_mark_eV": -1.5}, "As 4p": {"electrons_per_atom": 2.7, "centre_eV": null, "lower_mark_eV": null, "upper_mark_eV": -2.0}, "Se 4p": {"electrons_per_atom": 4.6, "centre_eV": -2.41, "lower_mark_eV": -5.7, "upper_mark_eV": -0.6}}, "shares_within_0.3_eV_of_the_valence_band_top_percent": {"Se 4p": 73, "Tl 6s": 11, "As 4s": 8, "As 4p": 3, "Tl 6p": 1, "Zn 3d": 1, "the rest": 3}, "shares_within_0.3_eV_of_the_conduction_band_bottom_percent": {"As 4p": 48, "Se 4p": 21, "Tl 6p": 14, "Tl 6s": 1, "the rest": 15}, "shares_of_the_highest_filled_state_percent": {"Se 4p": 66, "Tl 6s": 17, "As 4s": 9, "As 4p": 2, "Tl 6p": 1, "the rest": 6}, "shares_of_the_lowest_empty_state_percent": {"As 4p": 49, "Tl 6p": 18, "Se 4p": 14, "the rest": 18}}, "structure": {"cell": {"a": 8.572, "b": 3.967, "c": 9.494, "beta": 106.92}, "sites": [["Tl", "2e", 0.2058, 0.25, 0.2444], ["Zn", "2e", 0.0871, 0.25, 0.6109], ["As", "2e", 0.6697, 0.25, 0.1147], ["Se", "2e", 0.1182, 0.25, 0.8773], ["Se", "2e", 0.5459, 0.25, 0.8498], ["Se", "2e", 0.7875, 0.25, 0.4665]], "relaxed_in": "r²SCAN+rVV10", "starting_structure": "a calculated one from the Alexandria database"}, "ground_state": {"method": "r²SCAN+rVV10", "program": "our DFT code", "energy_above_hull_meV_per_atom": 51, "magnetic_order": "none"}, "notes_on_the_results": {"notes": ["Part of Tl 6p lies far down, among the s bands, which pull its lower mark down to −13.3 eV, and can pull its centre too, which comes out at −4.68 eV, so neither is given as a value.", "Part of As 4p lies far down, among the s bands, which pull its lower mark down to −10.7 eV, and can pull its centre too, which comes out at −4.24 eV, so neither is given as a value."]}, "run_times": {"this_property": ["Our DFT code, r²SCAN+rVV10 single point with density of states (12 atoms, 63 k-points, 588-point k-mesh for the density of states): 37 s on 16 vCPUs (Intel Xeon)."]}}